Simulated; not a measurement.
{"formula": "MoS2", "space_group": "P-6m2", "property": "relaxed structure and formation energy", "method": {"name": "r²SCAN+rVV10", "program": "dft", "known_error": "On layered crystals in our tests, it missed measured formation enthalpies by 0.08 eV per atom and volumes by 1.9% on average. Its competing phases and elements may have used any of our builds. Put on one zero, their energies agreed within 0.13 meV per atom in nine of ten, but about one magnetic run in fifty ended in another state."}, "notes": ["A learned potential took the relaxation's first steps, and DFT finished it. No distortion of lower symmetry was looked for, except any that an order of spins or orbitals brings, so the crystal may be unstable against one.", "The hull is built from a list of measured and predicted phases of these elements, in the same method. Most of those were relaxed by a learned potential and then loosely by DFT, which in a few left the potential's cell as it was.", "In our tests the cohesive energies of 22 transition metals missed by 0.4 eV per atom on average, and a compound carries its elements' errors in proportion.", "The formation energy is relative to bcc Mo and orthorhombic S₈.", "The gap in r²SCAN+rVV10 is typically 20 to 30% too narrow, by our tests."], "caution": "Some of these results are doubtful; see the notes after them.", "structure": {"cell": {"a": 3.171, "c": 6.81}, "sites": [["Mo", "1a", 0, 0, 0], ["S", "2h", "1/3", "2/3", 0.2285]], "relaxed_in": "r²SCAN+rVV10", "before_relaxation": {"source": "a calculated one from the Alexandria database", "space_group": "P-6m2", "cell": {"a": 3.19, "c": 6.866}, "sites": [["Mo", "1a", 0, 0, 0], ["S", "2h", "1/3", "2/3", 0.2276]]}}, "values": {"formation_energy_eV_per_atom": -0.967, "energy_above_hull_meV_per_atom": 25, "cohesive_energy_eV_per_atom": 5.02, "band_gap_eV": 1.34, "gap_is_direct": false, "least_direct_gap_eV": 1.79, "density_g_per_cm3": 4.48, "volume_Å3_per_atom": 19.77, "magnetic_order": "none", "dimensions_of_bonding": 2, "is_polar": false, "nearest_neighbours_Å": {"Mo–S": 2.4}, "neighbours": {"Mo": "6 S at 2.40 Å and 6 Mo at 3.17 Å [MoS₆ trigonal prism]", "S": "3 Mo at 2.40 Å"}, "lowest_mixture_of_other_formulas": [{"formula": "Mo5S8", "space_group": "C2/m", "share_of_atoms": 0.867, "formation_energy_eV_per_atom": -0.846, "structure_is_by_analogy": true}, {"formula": "S", "share_of_atoms": 0.133}], "energy_above_that_mixture_meV_per_atom": -233}, "measured": ["Measured on MoS2 (P63/mmc): cohesive energy 5.18 eV per atom.", "Measured on MoS2 (molybdenite-2H, P63/mmc): cohesive energy 1488.1 kJ/mol (298 K, enthalpy of atomisation from thermochemical data).", "Measured on MoS2 (molybdenite, P63/mmc): density 4.9982 g/cm³ (299 K, X-ray diffraction).", "Measured on MoS2 (hexagonal, P63/mmc): density 4900 kg/m³ (natural molybdenite).", "Measured on MoS2 (molybdenite, P63/mmc): density 4.92 g/cm³.", "Measured on MoS2 (2H, P63/mmc): formation enthalpy -276.14 kJ/mol (298 K).", "Measured on MoS2 (hexagonal, P63/mmc): formation enthalpy -275.7 kJ/mol (298 K).", "Measured on MoS2 (P63/mmc): formation enthalpy -275.4 kJ/mol (298 K).", "Measured on MoS2 (R3m): volume 17.61 Å³/atom (diffraction).", "Measured on MoS2 (R3m): volume 17.73 Å³/atom (diffraction).", "Measured on MoS2 (R3m): volume 17.68 Å³/atom (diffraction)."], "notes_on_the_results": {"notes": ["In a separate calculation of its elastic constants at 0 K, a strain lowered the structure's energy, so it came out mechanically unstable. These values are for it undistorted.", "Through its 6 S, Mo shares edges with 6 Mo.", "The strongest bonds, judged by their lengths, form layers, and the shortest contact between those is S–S at 3.70 Å.", "The crystal lies 25 meV per atom above another structure of this formula, a measured one (COD 1531960) in space group P6_3/mmc. That structure has a formation energy of −0.991 eV per atom and 18.1 Å³ per atom, and is listed with 6 atoms in its primitive cell. On its own mesh of k-points, that structure's gap is 1.0 eV in r²SCAN+rVV10.", "No moments survive from a start with parallel spins.", "The band gap is indirect, from A to K. The least direct gap lies at H."]}, "run_times": {"relaxation_and_ground_state": ["The learned potential PET-MAD, first guess at the structure, which DFT may not use (3 atoms): 15 s on 4 vCPUs (AMD EPYC).", "r²SCAN+rVV10 single point (3 atoms, 196 k-points, spin-polarised): 7 s on 4 vCPUs (AMD EPYC).", "r²SCAN+rVV10 relaxation, 3 runs (3 atoms): from 7 s (196 k-points, 2 steps) to 12 s (864 k-points, 3 steps) on 4 vCPUs (AMD EPYC), summing to 29 s.", "r²SCAN+rVV10 single point with band energies, 2 runs (3 atoms, 196 k-points): 6 s (bands at 9 k-points) and 9 s (bands at 105 k-points) on 4 vCPUs (AMD EPYC).", "Together these used 4.4 vCPU-minutes."]}}